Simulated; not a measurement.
{"series": "A free film of monoclinic (P2₁/c) HfO2 with (100) faces, 6 layers of cations thick, at its crystal's own lattice, with n × (O replaced by NH) on each face of the cell", "what_changes": "the number n", "about": "These values are gathered from the members' own records, and the series may have further members that aren't given here. A pair of members is compared in the methods that have both. The methods disagree on it if two put it in opposite orders, each by more than any stated margin, and it's otherwise too close to tell if one is within that margin. Signs are counted likewise. A percentage is null where the mean size is within the margin. Agreement between methods doesn't show that they're right.", "quantities": [{"quantity": "the mean surface energy of its two faces, against free NH3 and H2O at 0 K, in J/m²", "methods_and_checks": ["Single points, in VASP unless another code is named, on r²SCAN+rVV10 structures that the learned potential PET-MAD searched, at 0 K with static nuclei. One-shot HSE06 is HSE06's energy and levels on r²SCAN+rVV10's orbitals, without self-consistency. It hasn't been checked against measurements. A search with twice the effort, from another seed, found a lower form, by over 0.02 J/m², in 3 of 34 films with an ending or moved ions that keep their phase. The largest gain was 0.09 J/m², or 8% of their mean surface energy. The records give the forms so found, but a film with no such start may have missed as much."], "members": [{"member": "n = 1", "r²SCAN+rVV10": 2.857, "r²SCAN": 2.642, "PBEsol": 2.372, "LDA": 2.566, "one-shot HSE06": 2.408, "HSE06": 2.403}, {"member": "n = 2", "r²SCAN+rVV10": 3.18, "r²SCAN": 2.984, "PBEsol": 2.667, "LDA": 2.862, "one-shot HSE06": 2.722, "HSE06": 2.716}], "agreement": {"margin": 0.02, "all methods": {"on_each_member's_sign": {"agree": 2, "disagree": 0}, "on_each_pair's_order": {"agree": 1, "disagree": 0}}, "r²SCAN against r²SCAN+rVV10": {"on_each_member's_sign": {"agree": 2, "disagree": 0}, "on_each_pair's_order": {"agree": 1, "disagree": 0}, "mean_difference": -0.206, "mean_absolute_difference_as_percent_of_the_mean_size": 6.8, "mean_absolute_difference_in_changes_between_members_as_percent_of_their_mean_size": 5.9}, "PBEsol against r²SCAN+rVV10": {"on_each_member's_sign": {"agree": 2, "disagree": 0}, "on_each_pair's_order": {"agree": 1, "disagree": 0}, "mean_difference": -0.499, "mean_absolute_difference_as_percent_of_the_mean_size": 16.5, "mean_absolute_difference_in_changes_between_members_as_percent_of_their_mean_size": 8.7}, "LDA against r²SCAN+rVV10": {"on_each_member's_sign": {"agree": 2, "disagree": 0}, "on_each_pair's_order": {"agree": 1, "disagree": 0}, "mean_difference": -0.305, "mean_absolute_difference_as_percent_of_the_mean_size": 10.1, "mean_absolute_difference_in_changes_between_members_as_percent_of_their_mean_size": 8.4}, "one-shot HSE06 against r²SCAN+rVV10": {"on_each_member's_sign": {"agree": 2, "disagree": 0}, "on_each_pair's_order": {"agree": 1, "disagree": 0}, "mean_difference": -0.454, "mean_absolute_difference_as_percent_of_the_mean_size": 15.0, "mean_absolute_difference_in_changes_between_members_as_percent_of_their_mean_size": 2.8}, "HSE06 against r²SCAN+rVV10": {"on_each_member's_sign": {"agree": 2, "disagree": 0}, "on_each_pair's_order": {"agree": 1, "disagree": 0}, "mean_difference": -0.459, "mean_absolute_difference_as_percent_of_the_mean_size": 15.2, "mean_absolute_difference_in_changes_between_members_as_percent_of_their_mean_size": 3.1}}}, {"quantity": "the film's energy over the compound's usual crystal, against free NH3 and H2O at 0 K, in meV per cation", "methods_and_checks": ["Single points, in VASP unless another code is named, on r²SCAN+rVV10 structures that the learned potential PET-MAD searched, at 0 K with static nuclei. One-shot HSE06 is HSE06's energy and levels on r²SCAN+rVV10's orbitals, without self-consistency. It hasn't been checked against measurements. A search with twice the effort, from another seed, found a lower form, by over 0.02 J/m², in 3 of 34 films with an ending or moved ions that keep their phase. The largest gain was 0.09 J/m², or 8% of their mean surface energy. The records give the forms so found, but a film with no such start may have missed as much."], "members": [{"member": "n = 1", "r²SCAN+rVV10": 808.4, "r²SCAN": 747.7, "PBEsol": 671.2, "LDA": 726.2, "one-shot HSE06": 681.5, "HSE06": 679.9}, {"member": "n = 2", "r²SCAN+rVV10": 900.1, "r²SCAN": 844.5, "PBEsol": 754.7, "LDA": 810.1, "one-shot HSE06": 770.4, "HSE06": 768.6}], "agreement": {"margin": 3.0, "all methods": {"on_each_member's_sign": {"agree": 2, "disagree": 0}, "on_each_pair's_order": {"agree": 1, "disagree": 0}}, "r²SCAN against r²SCAN+rVV10": {"on_each_member's_sign": {"agree": 2, "disagree": 0}, "on_each_pair's_order": {"agree": 1, "disagree": 0}, "mean_difference": -58.1, "mean_absolute_difference_as_percent_of_the_mean_size": 6.8, "mean_absolute_difference_in_changes_between_members_as_percent_of_their_mean_size": 5.6}, "PBEsol against r²SCAN+rVV10": {"on_each_member's_sign": {"agree": 2, "disagree": 0}, "on_each_pair's_order": {"agree": 1, "disagree": 0}, "mean_difference": -141.0, "mean_absolute_difference_as_percent_of_the_mean_size": 16.5, "mean_absolute_difference_in_changes_between_members_as_percent_of_their_mean_size": 8.9}, "LDA against r²SCAN+rVV10": {"on_each_member's_sign": {"agree": 2, "disagree": 0}, "on_each_pair's_order": {"agree": 1, "disagree": 0}, "mean_difference": -86.1, "mean_absolute_difference_as_percent_of_the_mean_size": 10.1, "mean_absolute_difference_in_changes_between_members_as_percent_of_their_mean_size": 8.5}, "one-shot HSE06 against r²SCAN+rVV10": {"on_each_member's_sign": {"agree": 2, "disagree": 0}, "on_each_pair's_order": {"agree": 1, "disagree": 0}, "mean_difference": -128.0, "mean_absolute_difference_as_percent_of_the_mean_size": 15.0, "mean_absolute_difference_in_changes_between_members_as_percent_of_their_mean_size": 3.1}, "HSE06 against r²SCAN+rVV10": {"on_each_member's_sign": {"agree": 2, "disagree": 0}, "on_each_pair's_order": {"agree": 1, "disagree": 0}, "mean_difference": -130.0, "mean_absolute_difference_as_percent_of_the_mean_size": 15.2, "mean_absolute_difference_in_changes_between_members_as_percent_of_their_mean_size": 3.3}}}, {"quantity": "the film's gap, in eV", "methods_and_checks": ["Single points, in VASP unless another code is named, on r²SCAN+rVV10 structures that the learned potential PET-MAD searched, at 0 K with static nuclei. One-shot HSE06 is HSE06's energy and levels on r²SCAN+rVV10's orbitals, without self-consistency. The crystals' ionisation energies in HSE06, one-shot or self-consistent, against 9 from photoemission on oxides and GaN: 7% off on average (our mark is 10%), and 3 are too large in size; the changes between them are 71% off (mark 50%), and 24 of 27 go the right way. This missed our marks. A search with twice the effort, from another seed, found a lower form, by over 0.02 J/m², in 3 of 34 films with an ending or moved ions that keep their phase. The largest gain was 0.09 J/m², or 8% of their mean surface energy. The records give the forms so found, but a film with no such start may have missed as much. With hydrogen on the faces, the levels depend on which of several nearly tied arrangements is lowest. In 33 of our first 94 watered films with several forms, those within 0.1 eV of each other differed by over 0.5 eV in the vacuum's step, and by up to 1.9 eV, or 30% of an ionisation energy. One-shot gaps are wider than self-consistent ones by 10% in TiO2, 32% in CeO2, and within 5% of them in our other compounds that had both."], "members": [{"member": "n = 1", "r²SCAN+rVV10": 4.25, "one-shot HSE06": 5.25, "HSE06": 5.17}, {"member": "n = 2", "r²SCAN+rVV10": 4.0, "one-shot HSE06": 4.97, "HSE06": 4.89}], "agreement": {"margin": 0.05, "all methods": {"on_each_member's_sign": {"agree": 2, "disagree": 0}, "on_each_pair's_order": {"agree": 1, "disagree": 0}}, "one-shot HSE06 against r²SCAN+rVV10": {"on_each_member's_sign": {"agree": 2, "disagree": 0}, "on_each_pair's_order": {"agree": 1, "disagree": 0}, "mean_difference": 0.985, "mean_absolute_difference_as_percent_of_the_mean_size": 23.9, "mean_absolute_difference_in_changes_between_members_as_percent_of_their_mean_size": 12.0}, "HSE06 against r²SCAN+rVV10": {"on_each_member's_sign": {"agree": 2, "disagree": 0}, "on_each_pair's_order": {"agree": 1, "disagree": 0}, "mean_difference": 0.905, "mean_absolute_difference_as_percent_of_the_mean_size": 21.9, "mean_absolute_difference_in_changes_between_members_as_percent_of_their_mean_size": 12.0}}}, {"quantity": "the crystal's ionisation energy through the film's faces, as their mean, in eV", "methods_and_checks": ["Single points, in VASP unless another code is named, on r²SCAN+rVV10 structures that the learned potential PET-MAD searched, at 0 K with static nuclei. One-shot HSE06 is HSE06's energy and levels on r²SCAN+rVV10's orbitals, without self-consistency. The crystals' ionisation energies in HSE06, one-shot or self-consistent, against 9 from photoemission on oxides and GaN: 7% off on average (our mark is 10%), and 3 are too large in size; the changes between them are 71% off (mark 50%), and 24 of 27 go the right way. This missed our marks. A search with twice the effort, from another seed, found a lower form, by over 0.02 J/m², in 3 of 34 films with an ending or moved ions that keep their phase. The largest gain was 0.09 J/m², or 8% of their mean surface energy. The records give the forms so found, but a film with no such start may have missed as much. With hydrogen on the faces, the levels depend on which of several nearly tied arrangements is lowest. In 33 of our first 94 watered films with several forms, those within 0.1 eV of each other differed by over 0.5 eV in the vacuum's step, and by up to 1.9 eV, or 30% of an ionisation energy. One-shot gaps are wider than self-consistent ones by 10% in TiO2, 32% in CeO2, and within 5% of them in our other compounds that had both."], "members": [{"member": "n = 1", "r²SCAN+rVV10": 6.35, "one-shot HSE06": 7.09, "HSE06": 7.04}, {"member": "n = 2", "r²SCAN+rVV10": 6.16, "one-shot HSE06": 6.9, "HSE06": 6.83}], "agreement": {"margin": 0.05, "all methods": {"on_each_member's_sign": {"agree": 2, "disagree": 0}, "on_each_pair's_order": {"agree": 1, "disagree": 0}}, "one-shot HSE06 against r²SCAN+rVV10": {"on_each_member's_sign": {"agree": 2, "disagree": 0}, "on_each_pair's_order": {"agree": 1, "disagree": 0}, "mean_difference": 0.74, "mean_absolute_difference_as_percent_of_the_mean_size": 11.8, "mean_absolute_difference_in_changes_between_members_as_percent_of_their_mean_size": 0.0}, "HSE06 against r²SCAN+rVV10": {"on_each_member's_sign": {"agree": 2, "disagree": 0}, "on_each_pair's_order": {"agree": 1, "disagree": 0}, "mean_difference": 0.68, "mean_absolute_difference_as_percent_of_the_mean_size": 10.9, "mean_absolute_difference_in_changes_between_members_as_percent_of_their_mean_size": 10.5}}}, {"quantity": "the energy of the change from the bare film, against free NH3 and H2O at 0 K, in eV for each (O replaced by NH)", "methods_and_checks": ["Single points, in VASP unless another code is named, on r²SCAN+rVV10 structures that the learned potential PET-MAD searched, at 0 K with static nuclei. One-shot HSE06 is HSE06's energy and levels on r²SCAN+rVV10's orbitals, without self-consistency. It hasn't been checked against measurements. A search with twice the effort, from another seed, found a lower form, by over 0.02 J/m², in 3 of 34 films with an ending or moved ions that keep their phase. The largest gain was 0.09 J/m², or 8% of their mean surface energy. The records give the forms so found, but a film with no such start may have missed as much."], "members": [{"member": "n = 1", "r²SCAN+rVV10": 1.112, "r²SCAN": 1.15, "PBEsol": 0.946, "LDA": 0.902, "one-shot HSE06": 0.989, "HSE06": 0.986}, {"member": "n = 2", "r²SCAN+rVV10": 0.831, "r²SCAN": 0.866, "PBEsol": 0.723, "LDA": 0.703, "one-shot HSE06": 0.761, "HSE06": 0.759}], "agreement": {"margin": 0.03, "all methods": {"on_each_member's_sign": {"agree": 2, "disagree": 0}, "on_each_pair's_order": {"agree": 1, "disagree": 0}}, "r²SCAN against r²SCAN+rVV10": {"on_each_member's_sign": {"agree": 2, "disagree": 0}, "on_each_pair's_order": {"agree": 1, "disagree": 0}, "mean_difference": 0.0365, "mean_absolute_difference_as_percent_of_the_mean_size": 3.8, "mean_absolute_difference_in_changes_between_members_as_percent_of_their_mean_size": 1.1}, "PBEsol against r²SCAN+rVV10": {"on_each_member's_sign": {"agree": 2, "disagree": 0}, "on_each_pair's_order": {"agree": 1, "disagree": 0}, "mean_difference": -0.137, "mean_absolute_difference_as_percent_of_the_mean_size": 14.1, "mean_absolute_difference_in_changes_between_members_as_percent_of_their_mean_size": 20.6}, "LDA against r²SCAN+rVV10": {"on_each_member's_sign": {"agree": 2, "disagree": 0}, "on_each_pair's_order": {"agree": 1, "disagree": 0}, "mean_difference": -0.169, "mean_absolute_difference_as_percent_of_the_mean_size": 17.4, "mean_absolute_difference_in_changes_between_members_as_percent_of_their_mean_size": 29.2}, "one-shot HSE06 against r²SCAN+rVV10": {"on_each_member's_sign": {"agree": 2, "disagree": 0}, "on_each_pair's_order": {"agree": 1, "disagree": 0}, "mean_difference": -0.0965, "mean_absolute_difference_as_percent_of_the_mean_size": 9.9, "mean_absolute_difference_in_changes_between_members_as_percent_of_their_mean_size": 18.9}, "HSE06 against r²SCAN+rVV10": {"on_each_member's_sign": {"agree": 2, "disagree": 0}, "on_each_pair's_order": {"agree": 1, "disagree": 0}, "mean_difference": -0.099, "mean_absolute_difference_as_percent_of_the_mean_size": 10.2, "mean_absolute_difference_in_changes_between_members_as_percent_of_their_mean_size": 19.2}}}, {"quantity": "the mean surface stress, in N/m", "methods_and_checks": ["Single points, in VASP unless another code is named, on r²SCAN+rVV10 structures that the learned potential PET-MAD searched, at 0 K with static nuclei. One-shot HSE06 is HSE06's energy and levels on r²SCAN+rVV10's orbitals, without self-consistency. It hasn't been checked against measurements. A search with twice the effort, from another seed, found a lower form, by over 0.02 J/m², in 3 of 34 films with an ending or moved ions that keep their phase. The largest gain was 0.09 J/m², or 8% of their mean surface energy. The records give the forms so found, but a film with no such start may have missed as much."], "members": [{"member": "n = 1", "r²SCAN+rVV10": -1.38}, {"member": "n = 2", "r²SCAN+rVV10": -1.17}]}]}